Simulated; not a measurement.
{"stack_from_the_bottom_up": "Mo(110) | 3 atomic planes of N-terminated TiN(111) | W(110)", "subject": "The electrical resistance and the adhesion of a thin crystalline layer between two conductors, as at the floor of a via in a chip's wiring.", "series": ["Mo(110) | 3 atomic planes of N-terminated TiN(111) | another conductor (what changes is that conductor, and with it the match of the lattices)", "W(110) | 3 atomic planes of N-terminated TiN(111) | another conductor (what changes is that conductor, and with it the match of the lattices)"], "method": {"structure": "Plane-wave PAW r²SCAN in our DFT code, at 0 K, with a smooth cutoff centred on 510 eV and no spin–orbit coupling. The slab has 125 atoms and 70 Å², with vacuum beyond it and a dipole correction. Its crystals share one plane lattice, at which each bulk was relaxed along the normal. Each lead's outer planes keep that bulk's spacing, and the upper ones move as one block. The rest was relaxed with 12 k-points in the plane and 0.2 eV of Gaussian smearing, without spin.", "search": "The learned potentials PET-MAD-XS and PET-MAD proposed forms, in 540 relaxations and short anneals. Those varied each crystal's translation and twin, and the number of each lead's atoms at its face (by whole formula units), which come from or go to its bulk. 2 of 2 independent searches ended within 0.01 J/m² of PET-MAD's lowest. r²SCAN relaxed 4 forms, and the lowest that kept both leads' crystals whole is given, whose start PET-MAD had put 0.01 J/m² over its own. The faces, their terminations and orientation, and the repeat were chosen, and not searched. The interfaces were kept sharp, so mixing and reaction weren't tried.", "resistance": "Landauer transmission at zero bias between two semi-infinite perfect crystals, from plane-wave PAW DFT in our DFT code, in r²SCAN, PBEsol, LAK (the meta-GGA of Lebeda, Aschebrock and Kümmel) and PBEsol+SOC (with spin–orbit coupling), all on one structure. The junction's potential comes from a slab of 225 atoms, with about 15 Å or more of each crystal, k-points that span 38 Å or more, a Gaussian smearing of 0.1 eV and no search for lower electronic states. Each crystal's potential comes from a bulk run of its own. The plane waves fade out smoothly around 510 eV in r²SCAN, 480 eV in PBEsol, 570 eV in LAK and 480 eV in PBEsol+SOC. The conductance per area, G, is averaged over the electrons' energies at 300 K, with the atoms at rest, and is summed over 74 inequivalent k-points in r²SCAN, on a fixed mesh of 18×8. With G₁ and G₂ the perfect crystals' ballistic conductances, the specific resistance is 1/G − (1/G₁ + 1/G₂)/2, a formula that takes the arriving electrons' directions to be randomised. 1 fΩ m² is 10⁻¹⁵ Ω m².", "adhesion": "The work of adhesion parts two materials. A bare lead is left with a perfect, pure face, for which any atoms come from or go to its bulk, and a film stays on its other side. Each half keeps the stack's plane lattice, and was shaken and relaxed by r²SCAN, with no search for reconstructions. The energies are single points with 26 k-points and 0.15 eV of smearing, extrapolated to none, each with a search for lower electronic states, which tries other magnetic orders in r²SCAN only. PBEsol and RPBE use r²SCAN's structures, scaled evenly to their own mean volume of the two leads."}, "checks_and_errors": {"resistance": "This method missed its lab check. On sharp joins of 27 pairs of elemental metals, the main method differed from the resistances measured in cold, mostly sputtered multilayers by a factor of 1.8 on average, with 16 too high, and several off by over threefold. A magnet counted by a quarter of the sum of its two spins' resistances. Without the 4 pairs that mix most in those samples the mean factor was 1.6. Where two pairs' measurements differ by over 75%, it ordered them rightly 83% of the time. Through a layer of h-BN it was many orders of magnitude under the one measurement, whose transferred sheet may not have been in clean contact. We found no usable measurement for a conducting liner, a residue or a compound's join. As a second code, SIESTA with TBtrans repeated 88 of our smaller junctions in PBEsol, on the same structures and by the same formula. Of those, 53 had a liner or residue, and 81 were drawn at random. It gave no result on 2 more. It hadn't finished 2 more. Our DFT code's whole resistance differed from SIESTA's by a median 1.9%, and by at most 17%.", "adhesion": "Works of adhesion missed our lab check, on 12 similar pairs, nearly all with Cu. Clean cells at 0 K differed from the measurements, most of which were made hot, by 99% of their size on average (10 too high).", "our_tests_of_these_stacks": "In 12 stacks, longer leads with refined k-points moved the resistance by under 4%, but by 9% through graphene. In eight, denser k-points moved the work by under 1%. Relaxing 4 Å more of each lead moved the work by up to 3%, and the resistance by up to 4% in six joins and by 5, 9 and 21% through three crystalline films. In 11 such stacks drawn at random, a search of twice the effort from another seed found a form over 0.01 J/m² lower once, by 0.08 J/m². The match matters more: Mo(001) | TiN(001) | Mo(001) had about three times the resistance and twice the adhesion with Mo[100] along TiN[110], atom for atom, as with their cube axes aligned, at 8:9 cells.", "limits": "The film has no vacancies or grain boundaries, and its atoms are at rest, so it lacks a real film's own resistivity, and its resistance needn't rise with its thickness. A real liner is often amorphous, off its formula or oxidised. A small repeat has no widely spaced misfit dislocations, and fixes the crystals' orientation and strain."}, "layers_in_r²SCAN": {"lower Mo": {"crystal": "bcc", "surface_cells": 10, "principal_strains_in_the_plane_percent": [0.1, -0.2], "strain_along_the_normal_percent": 0.1}, "TiN": {"crystal": "rock salt", "surface_cells": 9, "principal_strains_in_the_plane_percent": [1.1, -0.6], "height_from_its_lowest_atom_to_its_highest_A": 2.58, "mean_and_largest_distance_of_an_atom_from_its_crystal's_site_A": [0.1, 0.18], "least_angle_between_its_closest_rows_of_metal_atoms_and_those_of_the_crystal_below_deg": 0}, "upper W": {"crystal": "bcc", "surface_cells": 10, "principal_strains_in_the_plane_percent": [-0.5, -0.8], "strain_along_the_normal_percent": 0.5, "least_angle_between_its_closest_rows_of_metal_atoms_and_those_of_the_crystal_below_deg": 0}, "atoms_added_to_the_lower_and_the_upper_lead's_perfect_face": [-1, -1]}, "resistance": {"by_method": {"r²SCAN": {"specific_resistance_fOhm_m2": 2.55, "conductance_per_fOhm_m2": 0.2779, "perfect_crystal's_ballistic_conductance_per_fOhm_m2": {"lower Mo": 1.14, "upper W": 0.818}, "percent_of_channels_reflected": {"lower Mo": 75.6, "upper W": 66.0}, "percent_that_must_reflect_for_want_of_a_channel_at_the_same_wavevector_of_this_cell": {"lower Mo": 29.0, "upper W": 1.0}, "change_in_the_resistance_on_every_other_k_point_percent": 0.1}, "PBEsol": {"specific_resistance_fOhm_m2": 2.42, "conductance_per_fOhm_m2": 0.2944, "perfect_crystal's_ballistic_conductance_per_fOhm_m2": {"lower Mo": 1.19, "upper W": 0.9}, "percent_of_channels_reflected": {"lower Mo": 75.2, "upper W": 67.3}, "percent_that_must_reflect_for_want_of_a_channel_at_the_same_wavevector_of_this_cell": {"lower Mo": 25.0, "upper W": 1.0}, "change_in_the_resistance_on_every_other_k_point_percent": -0.5}, "LAK": {"specific_resistance_fOhm_m2": 2.64, "conductance_per_fOhm_m2": 0.2635, "perfect_crystal's_ballistic_conductance_per_fOhm_m2": {"lower Mo": 1.1, "upper W": 0.716}, "percent_of_channels_reflected": {"lower Mo": 76.1, "upper W": 63.2}, "percent_that_must_reflect_for_want_of_a_channel_at_the_same_wavevector_of_this_cell": {"lower Mo": 36.0, "upper W": 1.0}, "change_in_the_resistance_on_every_other_k_point_percent": 0.1}, "PBEsol+SOC": {"specific_resistance_fOhm_m2": 2.64, "conductance_per_fOhm_m2": 0.2681, "perfect_crystal's_ballistic_conductance_per_fOhm_m2": {"lower Mo": 1.17, "upper W": 0.756}, "percent_of_channels_reflected": {"lower Mo": 77.1, "upper W": 64.5}, "percent_that_must_reflect_for_want_of_a_channel_at_the_same_wavevector_of_this_cell": {"lower Mo": 36.0, "upper W": 0.0}, "change_in_the_resistance_on_every_other_k_point_percent": 0.9}}, "range_across_methods_as_percent_of_their_mean": 8.7, "what_it_adds_to_a_via_of_10_by_10_nm_in_r²SCAN_ohm": 25.5}, "adhesion": {"lower Mo | TiN": {"work_of_adhesion_J_m2": {"r²SCAN": 4.15, "PBEsol": 5.07, "RPBE": 3.39}, "work_functions_of_the_parted_faces_in_r²SCAN_eV": {"lower half": 4.54, "upper half": 6.58}}, "TiN | upper W": {"work_of_adhesion_J_m2": {"r²SCAN": 4.41, "PBEsol": 5.32, "RPBE": 3.64}, "work_functions_of_the_parted_faces_in_r²SCAN_eV": {"lower half": 6.85, "upper half": 4.88}}}, "with_copper_for_comparison": {"Cu(111) | 3 atomic planes of N-terminated TiN(111) | Cu(111)": {"specific_resistance_fOhm_m2": {"r²SCAN": 2.14, "PBEsol": 1.83, "LAK": 2.37}, "work_of_adhesion_J_m2": {"r²SCAN": 3.61, "PBEsol": 3.61, "RPBE": 2.35}}}, "bonds_and_charges_in_r²SCAN": {"lower Mo | TiN": {"spacing_of_the_two_first_layers_A": 1.25, "their_ranges_of_heights_A": [0.05, 0.15], "pairs_of_the_two_materials": {"Mo-N": {"shortest_A": 2.06, "within_2.59_A": {"per_nm2": 38.5, "mean_A": 2.14}}, "Mo-Ti": {"shortest_A": 2.8, "within_3.48_A": {"per_nm2": 38.5, "mean_A": 2.98}}}, "atoms_at_the_interface": {"lower Mo": {"Mo": {"atoms": 9, "mean_bader_charge_e": 0.72}}, "TiN": {"N": {"atoms": 9, "mean_bader_charge_e": -1.67}}}}, "TiN | upper W": {"spacing_of_the_two_first_layers_A": 1.27, "their_ranges_of_heights_A": [0.16, 0.08], "pairs_of_the_two_materials": {"N-W": {"shortest_A": 2.07, "within_2.59_A": {"per_nm2": 38.5, "mean_A": 2.15}}, "Ti-W": {"shortest_A": 2.86, "within_3.48_A": {"per_nm2": 38.5, "mean_A": 3.05}}}, "atoms_at_the_interface": {"TiN": {"N": {"atoms": 9, "mean_bader_charge_e": -1.72}}, "upper W": {"W": {"atoms": 9, "mean_bader_charge_e": 0.8}}}}, "the leads' deeper relaxed planes": {"lower Mo": {"Mo": {"atoms": 20, "mean_bader_charge_e": 0.02}}, "upper W": {"W": {"atoms": 20, "mean_bader_charge_e": 0.02}}}, "net_bader_charge_e_per_nm2": {"lower Mo": 9.5, "TiN": -20.0, "upper W": 10.6}}, "structure": {"about": "The relaxed slab. Its first 20 atoms and its next 20 are perfect crystal, which the lower and the upper lead continue.", "cell_A": [[5.218, 0.0, 0.0], [-2.4111, 13.4402, 0.0], [0.0, 0.0, 37.0]], "atoms_A": [["Mo", -1.929, 10.752, 8.729], ["Mo", 0.439, 12.096, 8.729], ["Mo", 0.0, 0.0, 8.729], ["Mo", 2.368, 1.344, 8.729], ["Mo", -0.482, 2.688, 8.729], ["Mo", 1.886, 4.032, 8.729], ["Mo", -0.964, 5.376, 8.729], ["Mo", 1.403, 6.72, 8.729], ["Mo", -1.447, 8.064, 8.729], ["Mo", 0.921, 9.408, 8.729], ["Mo", -0.504, 10.08, 6.5], ["Mo", 1.864, 11.424, 6.5], ["Mo", -0.986, 12.768, 6.5], ["Mo", 3.793, 0.672, 6.5], ["Mo", 0.943, 2.016, 6.5], ["Mo", 3.311, 3.36, 6.5], ["Mo", 0.461, 4.704, 6.5], ["Mo", 2.829, 6.048, 6.5], ["Mo", -0.022, 7.392, 6.5], ["Mo", 2.346, 8.736, 6.5], ["W", 2.358, 12.047, 27.215], ["W", -0.01, 10.703, 27.215], ["W", 2.84, 9.359, 27.215], ["W", 0.472, 8.015, 27.215], ["W", 3.323, 6.671, 27.215], ["W", 0.955, 5.327, 27.215], ["W", 3.805, 3.983, 27.215], ["W", 1.437, 2.639, 27.215], ["W", 4.287, 1.294, 27.215], ["W", -0.492, 13.391, 27.215], ["W", -1.435, 11.375, 29.467], ["W", 1.415, 10.031, 29.467], ["W", -0.953, 8.687, 29.467], ["W", 1.897, 7.343, 29.467], ["W", -0.47, 5.999, 29.467], ["W", 2.38, 4.655, 29.467], ["W", 0.012, 3.311, 29.467], ["W", 2.862, 1.966, 29.467], ["W", 0.494, 0.622, 29.467], ["W", 0.933, 12.719, 29.467], ["Mo", 0.471, 12.079, 13.136], ["Mo", 5.154, 0.008, 13.181], ["Mo", 2.256, 1.358, 13.166], ["Mo", 4.635, 2.697, 13.175], ["Mo", 1.821, 4.026, 13.196], ["Mo", 4.239, 5.354, 13.219], ["Mo", 1.445, 6.702, 13.215], ["Mo", -1.365, 8.045, 13.199], ["Mo", 1.014, 9.387, 13.171], ["Mo", -1.848, 10.725, 13.142], ["Mo", 1.863, 11.413, 10.945], ["Mo", -1.0, 12.766, 10.944], ["Mo", 3.778, 0.679, 10.948], ["Mo", 0.925, 2.028, 10.955], ["Mo", 3.295, 3.375, 10.956], ["Mo", 0.455, 4.715, 10.962], ["Mo", 2.835, 6.051, 10.962], ["Mo", -0.006, 7.386, 10.957], ["Mo", 2.367, 8.722, 10.944], ["Mo", -0.49, 10.06, 10.937], ["N", 4.545, 2.955, 16.8], ["N", 1.875, 1.489, 16.768], ["N", 4.414, -0.009, 16.717], ["N", -0.676, 11.951, 16.658], ["N", 1.823, 10.385, 16.65], ["N", -0.781, 8.844, 16.689], ["N", 1.854, 7.361, 16.739], ["N", -0.719, 5.865, 16.774], ["N", 1.934, 4.391, 16.804], ["Ti", 3.636, 4.41, 18.028], ["Ti", 1.01, 2.921, 18.042], ["Ti", 3.581, 1.452, 17.915], ["Ti", -1.502, 13.388, 17.877], ["Ti", 1.046, 11.889, 17.84], ["Ti", -1.599, 10.408, 17.784], ["Ti", 1.001, 8.912, 17.857], ["Ti", 3.616, 7.413, 17.89], ["Ti", 1.017, 5.898, 17.931], ["N", 2.796, 2.882, 19.234], ["N", 0.061, 1.343, 19.174], ["N", 0.182, 13.326, 19.113], ["N", 2.73, 11.844, 19.078], ["N", 0.083, 10.402, 19.077], ["N", 2.723, 8.948, 19.095], ["N", 0.161, 7.459, 19.13], ["N", 2.813, 5.982, 19.174], ["N", 0.256, 4.479, 19.226], ["W", 1.778, 1.454, 20.386], ["W", 1.865, 13.341, 20.387], ["W", -0.81, 11.869, 20.387], ["W", 1.785, 10.398, 20.401], ["W", -0.774, 8.94, 20.413], ["W", 1.921, 7.481, 20.432], ["W", -0.602, 6.008, 20.453], ["W", 2.086, 4.506, 20.456], ["W", 4.586, 3.006, 20.377], ["W", -0.418, 13.378, 22.722], ["W", 2.448, 12.033, 22.735], ["W", 0.064, 10.699, 22.721], ["W", 2.884, 9.371, 22.699], ["W", 0.472, 8.033, 22.685], ["W", 3.277, 6.685, 22.69], ["W", 0.882, 5.339, 22.706], ["W", 3.728, 3.989, 22.728], ["W", 1.379, 2.652, 22.756], ["W", 4.287, 1.295, 22.73], ["W", 0.949, 12.713, 24.966], ["W", -1.415, 11.363, 24.965], ["W", 1.43, 10.019, 24.963], ["W", -0.95, 8.679, 24.959], ["W", 1.889, 7.342, 24.957], ["W", -0.487, 6.005, 24.963], ["W", 2.361, 4.668, 24.972], ["W", -0.002, 3.325, 24.973], ["W", 2.864, 1.972, 24.971], ["W", 0.505, 0.621, 24.971], ["Mo", 2.804, 11.818, 15.512], ["Mo", 0.04, 10.303, 15.493], ["Mo", 2.631, 8.81, 15.459], ["Mo", 0.081, 7.314, 15.464], ["Mo", 2.751, 5.861, 15.484], ["Mo", 0.216, 4.406, 15.488], ["Mo", 2.848, 2.946, 15.495], ["Mo", 0.19, 1.458, 15.509], ["Mo", 0.315, 13.402, 15.484]]}, "run_times": ["r²SCAN relaxation of a bulk crystal, in our DFT code, 3 runs (1 to 2 atoms): 4 to 5 s each on 8 vCPUs (AMD EPYC).", "r²SCAN relaxation of the bulk crystals on their common plane lattice, in our DFT code (2 atoms): 203 s on 16 vCPUs (Intel Xeon).", "search for the stack's forms with the learned potentials PET-MAD-XS and PET-MAD, 2 runs (125 atoms): 1,522 to 1,748 s each on 16 vCPUs (AMD EPYC).", "r²SCAN relaxation of the stack, in our DFT code, 4 runs (124 to 125 atoms): 1,329 to 3,343 s each on 16 vCPUs (AMD EPYC, Intel Xeon).", "r²SCAN single point of a strained bulk crystal, in our DFT code, 2 runs (1 atoms): 40 to 48 s each on 16 vCPUs (AMD EPYC).", "r²SCAN single point, in our DFT code, 2 runs (76 to 125 atoms): 48 to 86 s each on one H100.", "r²SCAN relaxation of one of the parted halves, in our DFT code, 4 runs (50 to 76 atoms): 64 to 714 s each on 16 vCPUs (AMD EPYC, Intel Xeon, Intel Xeon 6975P-C).", "r²SCAN single point, in our DFT code, 3 runs (50 to 76 atoms): 851 to 1,203 s each on 16 vCPUs (Intel Xeon).", "PBEsol relaxation of a bulk crystal, in our DFT code (1 atoms): 5 s on 8 vCPUs (AMD EPYC).", "PBEsol relaxation of a bulk crystal, in our DFT code (1 atoms): 8 s on 16 vCPUs (AMD EPYC).", "PBEsol single point, in our DFT code, 4 runs (50 to 76 atoms): 270 to 620 s each on 16 vCPUs (AMD EPYC, Intel Xeon, Intel Xeon 6975P-C).", "RPBE relaxation of a bulk crystal, in our DFT code (1 atoms): 5 s on 8 vCPUs (AMD EPYC).", "RPBE relaxation of a bulk crystal, in our DFT code (1 atoms): 7 s on 16 vCPUs (AMD EPYC).", "RPBE single point, in our DFT code, 3 runs (50 to 76 atoms): 348 to 1,020 s each on 16 vCPUs (AMD EPYC, Intel Xeon, Intel Xeon 6975P-C).", "RPBE single point, in our DFT code, in which at least one calculation stopped for want of memory: 937 s on 16 vCPUs (Intel Xeon 6975P-C).", "RPBE single point, in our DFT code, 2 runs (76 to 125 atoms): 30 to 46 s each on one H100.", "PBEsol single point, in our DFT code (125 atoms): 50 s on one H100.", "PBEsol single point of a strained bulk crystal, in our DFT code, 2 runs (1 atoms): 27 to 40 s each on 16 vCPUs (AMD EPYC).", "RPBE single point of a strained bulk crystal, in our DFT code, 2 runs (1 atoms): 26 to 27 s each on 16 vCPUs (AMD EPYC).", "r²SCAN single point, in our DFT code, in which at least one calculation stopped for want of memory: 980 s on 16 vCPUs (Intel Xeon).", "r²SCAN transmission in our DFT code (225 atoms): 142 s on one H100.", "PBEsol transmission in our DFT code (225 atoms): 125 s on one H100.", "LAK transmission in our DFT code (225 atoms): 160 s on one H100.", "PBEsol+SOC transmission in our DFT code (225 atoms): 1,267 s on one H100."]}